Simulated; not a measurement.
{"formula": "Hf4CN", "space_group": "I4_1md", "property": "relaxed structure and formation energy", "method": {"name": "r²SCAN", "program": "dft", "known_error": "On alloys and other crystals with few anions or none in our tests, it missed measured formation enthalpies by 0.05 eV per atom and volumes by 1.5% on average. Its competing phases and elements may have used any of our builds. Put on one zero, their energies agreed within 0.13 meV per atom in nine of ten, but about one magnetic run in fifty ended in another state."}, "notes": ["A learned potential took the relaxation's first steps, and DFT finished it. No distortion of lower symmetry was looked for, except any that an order of spins or orbitals brings, so the crystal may be unstable against one.", "The values with spin–orbit coupling rest on a further run, with no atom moved. All the others leave it out.", "The hull is built from a list of measured and predicted phases of these elements, in the same method. Most of those were relaxed by a learned potential and then loosely by DFT, which in a few left the potential's cell as it was.", "In our tests the cohesive energies of 22 transition metals missed by 0.4 eV per atom on average, and a compound carries its elements' errors in proportion.", "The states at the Fermi level are averaged over about 0.1 eV.", "A label such as Hf1 counts that element's sites, in the structure's order.", "The formation energy is relative to hcp Hf, graphite and N₂ molecules.", "Our list of phases has no other structure of this formula, so none was compared."], "values": {"formation_energy_eV_per_atom": -1.042, "energy_above_hull_meV_per_atom": 38, "cohesive_energy_eV_per_atom": 7.35, "band_gap_eV": 0.0, "states_at_fermi_level_per_eV_per_atom": 0.42, "unenhanced_sommerfeld_coefficient_mJ_per_K2_per_mol_of_atoms": 1.0, "density_g_per_cm3": 12.95, "volume_Å3_per_atom": 15.82, "magnetic_order": "none", "formation_energy_with_spin_orbit_eV_per_atom": -1.044, "band_gap_with_spin_orbit_eV": 0.0, "states_at_fermi_level_with_spin_orbit_per_eV_per_atom": 0.43, "dimensions_of_bonding": 3, "is_polar": true, "nearest_neighbours_Å": {"Hf–N": 2.23, "Hf–C": 2.26}, "neighbours": {"Hf1": "2 C at 2.26 and 2.29 Å, 1 N at 2.26 Å and 11 Hf at 3.07 to 3.34 Å", "Hf2": "2 N at 2.23 and 2.24 Å, 1 C at 2.26 Å and 11 Hf at 3.10 to 3.34 Å", "C": "6 Hf (4 at 2.26 and 2 at 2.29 Å) [CHf₆ octahedron, angles 84 to 94°]", "N": "6 Hf (2 at 2.23, 2 at 2.24 and 2 at 2.26 Å) [NHf₆ octahedron, angles 86 to 93°]"}, "lowest_mixture_of_other_formulas": [{"formula": "Hf3N", "space_group": "P6_322", "share_of_atoms": 0.556, "formation_energy_eV_per_atom": -1.051, "structure_is_from": "Alexandria"}, {"formula": "Hf3C2", "space_group": "Fddd", "share_of_atoms": 0.278, "formation_energy_eV_per_atom": -0.929, "structure_is_from": "Alexandria"}, {"formula": "Hf3C2N", "space_group": "Immm", "share_of_atoms": 0.167, "formation_energy_eV_per_atom": -1.428, "structure_is_from": "Alexandria"}], "energy_above_that_mixture_meV_per_atom": 38}, "structure": {"cell": {"a": 7.588, "c": 6.593}, "sites": [["Hf", "8b", 0, 0.2026, 0], ["Hf", "8b", 0, 0.2044, 0.4935], ["C", "4a", 0, 0, 0.7428], ["N", "4a", 0, 0, 0.251]], "relaxed_in": "r²SCAN", "before_relaxation": {"source": "a calculated one from the Alexandria database", "space_group": "I4_1md", "cell": {"a": 7.617, "c": 6.609}, "sites": [["Hf", "8b", 0, 0.2025, 0], ["Hf", "8b", 0, 0.2041, 0.4945], ["C", "4a", 0, 0, 0.7439], ["N", "4a", 0, 0, 0.2511]]}}, "notes_on_the_results": {"notes": ["Through its 2 C and 1 N, Hf1 shares an edge with 1 Hf, and corners with 13 Hf (Hf–N/C–Hf 89 to 179°). Through its 1 C and 2 N, Hf2 shares an edge with 1 Hf, and corners with 13 Hf (Hf–N/C–Hf 89 to 179°).", "The relaxed crystal is itself among the listed phases, one from Alexandria.", "No lower state came from starting with parallel spins."]}, "run_times": {"relaxation_and_ground_state": ["The learned potential PET-MAD, first guess at the structure, which DFT may not use (12 atoms): 13 s on 4 vCPUs (AMD EPYC).", "r²SCAN single point, 5 runs (12 atoms): from 11 s (192 k-points, light settings) to 45 s (192 k-points, spin-polarised, light settings) on 4 vCPUs, summing to 2.3 min.", "r²SCAN relaxation (12 atoms, 192 k-points, 5 steps): 27 s on 4 vCPUs (Intel Xeon 6975P-C).", "r²SCAN single point with band energies (12 atoms, 256 k-points, bands at 117 k-points): 14 s on 16 vCPUs (AMD EPYC).", "r²SCAN single point with density of states (12 atoms, 5×5×5 k-mesh, 10×10×10 k-mesh for the density of states): 50 s on 4 vCPUs (Intel Xeon 6975P-C).", "r²SCAN+SOC single point with density of states (12 atoms, 5×5×5 k-mesh, 10×10×10 k-mesh for the density of states): 4 s on one H100 GPU.", "Together these used 19 vCPU-minutes and 4 s of an H100."]}}